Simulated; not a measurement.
{"formula": "C6H7N3O", "space_group": "C2/c", "property": "relaxed structure and formation energy", "method": {"name": "r²SCAN+rVV10", "program": "dft", "known_error": "On molecular and organic crystals with hydrogen in our tests, none with a Hubbard U, it put 14 formation energies 0.1 eV per atom below their measured enthalpies, and made volumes 5% too small, on average. Its competing phases and elements may have used any of our builds. Put on one zero, their energies agreed within 0.13 meV per atom in nine of ten, but about one magnetic run in fifty ended in another state."}, "notes": ["The hull is built from a list of measured and predicted phases of these elements, in the same method. Most of those were relaxed by a learned potential and then loosely by DFT, which in a few left the potential's cell as it was.", "The formation energy leaves out zero-point energy, which matters with so much hydrogen, and in our tests those of compounds rich in N–H bonds lay 0.06 to 0.19 eV per atom below their measured enthalpies.", "The cohesive energy is relative to free atoms, and not to free molecules.", "An organic compound can lie far above the hull and still keep, since its bonds change only over high barriers.", "The groups are judged by their atoms' distances, and leave out bonds to metals.", "A label such as C1 counts that element's sites, in the structure's order.", "The formation energy is relative to graphite, H₂ molecules, O₂ molecules and N₂ molecules.", "In a crystal of molecules, the gap in r²SCAN+rVV10 was typically 35 to 45% narrower than by G₀W₀ in our tests."], "values": {"formation_energy_eV_per_atom": -0.088, "energy_above_hull_meV_per_atom": 268, "cohesive_energy_eV_per_atom": 4.78, "band_gap_eV": 2.7, "gap_is_direct": false, "least_direct_gap_eV": 2.8, "density_g_per_cm3": 1.54, "volume_Å3_per_atom": 8.72, "magnetic_order": "none", "covalent_groups_of_non_metals_per_formula_unit": {"C6H7N3O": 1}, "dimensions_of_bonding": 0, "is_polar": false, "nearest_neighbours_Å": {"H–O": 1.0, "H–N": 1.01, "C–H": 1.08, "C–N": 1.3}, "neighbours": {"C1": "1 H at 1.09 Å, 1 N at 1.33 Å and 1 C at 1.39 Å (N–C–C 124°)", "C2, C5 and C6": "1 H at 1.08 Å and 2 C at 1.38 to 1.40 Å (C–C–C 118 to 119°)", "C3": "1 N at 1.34 Å and 2 C at 1.40 and 1.47 Å", "C4": "2 N at 1.30 and 1.35 Å and 1 C at 1.47 Å", "H1, H3, H5 and H6": "1 C at 1.08 to 1.09 Å", "H2": "1 N at 1.01 Å, facing 1 N at 2.22 Å (N–H···N 143°)", "H4": "1 N at 1.01 Å, with 1 O to the side at 2.09 Å (N–H···O 102°)", "H7": "1 O at 1.00 Å, facing 1 N at 1.70 Å (O–H···N 169°)", "O": "1 H at 1.00 Å and 1 N at 1.40 Å", "N1": "2 C at 1.33 and 1.34 Å (118° apart)", "N2": "2 H at 1.01 Å (119° apart) and 1 C at 1.35 Å", "N3": "1 C at 1.30 Å and 1 O at 1.40 Å (C–N–O 110°)"}, "lowest_mixture_of_other_formulas": [{"formula": "NH4CH2O2N", "space_group": "Ibam", "share_of_atoms": 0.324, "formation_energy_eV_per_atom": -0.731, "structure_is_from": "the Materials Project"}, {"formula": "C", "share_of_atoms": 0.294}, {"formula": "NH3", "space_group": "P2_13", "share_of_atoms": 0.235, "formation_energy_eV_per_atom": -0.365, "structure_is_from": "the Materials Project"}, {"formula": "C3H6N6", "space_group": "P2_1/c", "share_of_atoms": 0.147, "formation_energy_eV_per_atom": -0.23}], "energy_above_that_mixture_meV_per_atom": 268}, "measured": ["The calculation began from the structure of COD 2238136 (doi:10.1107/S1600536813017418).", "Measured: volume 9.54 Å³/atom (293 K, diffraction).", "Measured: volume 9.13 Å³/atom (293 K, diffraction)."], "structure": {"cell": {"a": 20.957, "b": 4.62, "c": 12.66, "beta": 104.74}, "sites": [["C", "8f", 0.0492, -0.0007, 0.3943], ["C", "8f", 0.0981, 0.1659, 0.8678], ["C", "8f", 0.1231, 0.2305, 0.5328], ["C", "8f", 0.1334, 0.4477, 0.6209], ["C", "8f", 0.1629, 0.1239, 0.9275], ["C", "8f", 0.1756, 0.0749, 0.5119], ["H", "8f", -0.002, 0.0315, 0.8503], ["H", "8f", 0.0381, 0.4048, 0.0759], ["H", "8f", 0.0857, 0.3241, 0.8026], ["H", "8f", 0.0917, 0.234, 0.1861], ["H", "8f", 0.2026, 0.2452, 0.9078], ["H", "8f", 0.2252, 0.1118, 0.5613], ["H", "8f", 0.2375, 0.2158, 0.2821], ["O", "8f", 0.1918, 0.3001, 0.2607], ["N", "8f", 0.0607, 0.1967, 0.4739], ["N", "8f", 0.0806, 0.4062, 0.1358], ["N", "8f", 0.1928, 0.4873, 0.6822]], "relaxed_in": "r²SCAN+rVV10", "before_relaxation": {"source": "a measured one from the Crystallography Open Database", "space_group": "C2/c", "cell": {"a": 21.367, "b": 4.638, "c": 13.003, "beta": 105.47}, "sites": [["C", "8f", 0.05, 0.0052, 0.3946], ["C", "8f", 0.0977, 0.1536, 0.8674], ["C", "8f", 0.1232, 0.2284, 0.5319], ["C", "8f", 0.1339, 0.4405, 0.6207], ["C", "8f", 0.1614, 0.1149, 0.9264], ["C", "8f", 0.1744, 0.0764, 0.5104], ["H", "8f", 0.0073, 0.0229, 0.8551], ["H", "8f", 0.0456, 0.419, 0.0861], ["H", "8f", 0.0874, 0.2834, 0.8109], ["H", "8f", 0.0896, 0.275, 0.1797], ["H", "8f", 0.1949, 0.2164, 0.9096], ["H", "8f", 0.2167, 0.1036, 0.552], ["H", "8f", 0.2316, 0.24, 0.2779], ["O", "8f", 0.1913, 0.3174, 0.2604], ["N", "8f", 0.0613, 0.1977, 0.4744], ["N", "8f", 0.0816, 0.4176, 0.1354], ["N", "8f", 0.1923, 0.4741, 0.6808]]}}, "notes_on_the_results": {"notes": ["DFT reaches this structure both by itself and after a learned potential has taken the relaxation's first steps. No distortion of lower symmetry was looked for, except any that an order of spins or orbitals brings, so the crystal may be unstable against one.", "The strongest bonds, judged by their lengths, form separate C₆H₇ON₃ groups, and the shortest contact between those is H–N at 1.70 Å. Between atoms other than H it is O–N at 2.69 Å.", "Another structure of this formula, in space group P2_1/c, made of separate C₆H₇ON₃ molecules whose atoms are bonded differently, lies 3 meV per atom above the crystal, which counts as a tie, and its volume is about 3% larger.", "The relaxed crystal is itself among the listed phases, and the Materials Project or the COD lists a sample in its space group.", "No moments survive from a start with parallel spins.", "The band gap is indirect, from the zone-boundary point k = (0.5, 0.5, 0) to the zone-boundary point k = (1, 0, 0). The least direct gap lies at the zone-boundary point k = (0.5, 0.5, 0). Here k is in the reciprocal axes of the conventional cell."]}, "run_times": {"relaxation_and_ground_state": ["The learned potential PET-MAD, first guess at the structure, which DFT may not use (68 atoms): 42 s on 4 vCPUs (AMD EPYC).", "r²SCAN+rVV10 single point, 2 runs (68 atoms, spin-polarised): 17 s (25 k-points) and 20 s (20 k-points) on 16 vCPUs (Intel Xeon).", "r²SCAN+rVV10 relaxation, 5 runs (68 atoms): from 13 s (25 k-points, 2 steps) to 63 s (20 k-points, 19 steps) on 16 vCPUs, summing to 2.6 min.", "r²SCAN+rVV10 single point with band energies, 3 runs (68 atoms, 25 k-points): from 17 s (bands at 11 k-points) to 41 s (bands at 58 k-points) on 16 vCPUs (Intel Xeon), summing to 82 s.", "Together these used 77 vCPU-minutes."]}}